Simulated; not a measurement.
{"formula": "In2Te3", "space_group": "Imm2", "property": "the electronic and static permittivities, Born charges and optical vibrations at Γ", "method": {"name": "the dielectric response, starting from the crystal as relaxed in r²SCAN0", "program": "our DFT code", "as_run": ["Our DFT code calculated the response to a field and the vibrations at Γ by perturbation theory in r²SCAN0, for the relaxed crystal. The force constants come from a coarser k-mesh than usual, and are corrected by the change that r²SCAN shows between the two."], "in_general": "Perturbation theory gives the electronic permittivity and, except in most magnets, the Born charges. Where it can't take the ground state's functional, another stands in. Harmonic vibrations give the ions' part. Against measurements, r²SCAN's electronic permittivity was typically 5% off (HSE06's 2%), at worst 31% high or 66% low, and the top frequency 3%. Across 120 crystals, r²SCAN's static permittivity was typically 4% off below 20, and 21% above. Our DFT code gives the electrons' response and force constants. A repeat uses VASP. Our own scripts take slopes where runs give only forces or Berry phases, impose symmetry and sum rules, find the modes, and apply Gonze and Lee's formulas.", "caveats": ["The real crystal is zinc blende with a third of its In sites empty, at random or in a large superstructure. This is a small ordered model of it, in Imm2."]}, "notes": ["Our DFT code calculated the response to a field and the vibrations at Γ by perturbation theory in r²SCAN0, for the relaxed crystal. The force constants come from a coarser k-mesh than usual, and are corrected by the change that r²SCAN shows between the two."], "caution": "Some of these results are doubtful; see the notes after them.", "values": {"electronic_permittivity": null, "static_permittivity": null, "refractive_index": null, "birefringence": null, "lowest_optical_vibration_at_Γ_in_cm⁻¹": null, "highest_vibration_at_Γ_without_the_longitudinal_shift_in_cm⁻¹": null, "highest_vibration_at_Γ_with_the_longitudinal_shift_in_cm⁻¹": null}, "structure": {"cell": {"a": 4.394, "b": 13.274, "c": 6.312}, "sites": [["In", "4d", 0, 0.16, 0], ["Te", "2a", 0, 0, 0.2681], ["Te", "4d", 0, 0.3455, 0.2162]], "relaxed_in": "r²SCAN0", "starting_structure": "a calculated one from the Materials Project"}, "notes_on_the_results": {"notes": ["This tool's values are printed only as calculated, and are too unsure to count as results. The response to a field didn't converge with the k-points of our usual mesh, nor with those of a finer one.", "Electronic permittivity ε∞, with the ions held: 7.27 along a, 7.47 along b and 7.23 along c, with a mean of 7.32. Well below the gap and above the vibrations, the mean gives a refractive index of 2.706, and the birefringence is 0.045.", "Born charges in e, as means over directions: In +2.79, Te1 −1.61 (principal values −2.54, −1.49 and −0.79), Te2 −1.98 (principal values −2.55, −2.49 and −0.92). For a shift and a field along c they are +2.58, −1.49 and −1.84.", "Static permittivity, with the ions free and the cell held: 13.7 along a, 9.65 along b and 9.54 along c, with a mean of 11.0. Of the 3.63 that the ions add to the mean, 1.09 comes from the vibration at 142 cm⁻¹ (kinetic energy 51% In and 49% Te), 1.05 from that at 28 cm⁻¹ (88% Te and 12% In) and 0.53 from that at 165 cm⁻¹ (54% Te and 46% In). The polar vibrations' mean frequency, weighted by what each adds and taken over inverse squares, is 50 cm⁻¹.", "Optical vibrations at Γ, without the longitudinal shift, in cm⁻¹: 28*, 50, 67*, 76*, 99*, 138*, 142*, 145, 163*, 165*, 190*, 192*. Those marked * are infrared-active. The lowest one's kinetic energy is 88% Te and 12% In, and the highest one's 62% In and 38% Te. With the field that a long polar wave brings, the highest frequency in any direction is 207 cm⁻¹, and that vibration's kinetic energy is 56% In and 44% Te."], "on_the_method": {"caveats": ["This tool's values are printed only as calculated, and are too unsure to count as results."]}}, "run_times": {"this_calculation": ["Our DFT code, r²SCAN0 DFPT Γ-point phonons with their ground state (5 atoms, 72 k-points): 18 min on 32 vCPUs (Intel Xeon).", "Our DFT code, r²SCAN DFPT Γ-point phonons with their ground state, 2 runs (5 atoms): 55 s (72 k-points) and 3.3 min (192 k-points) on 16 vCPUs (Intel Xeon).", "Our DFT code, r²SCAN0 single point (5 atoms, 48 k-points): 42 s on 16 vCPUs (AMD EPYC).", "Our DFT code, r²SCAN0 DFPT permittivity and Born charges with their ground state (5 atoms, 48 k-points): 10 min on 16 vCPUs (AMD EPYC).", "Our DFT code, r²SCAN0 DFPT permittivity and Born charges with their ground state (5 atoms, 243 k-points): 16 min on 32 vCPUs (AMD EPYC).", "Our DFT code, r²SCAN DFPT permittivity and Born charges with their ground state (5 atoms, 48 k-points): 2.3 min on 4 vCPUs (Intel Xeon).", "Our DFT code, r²SCAN DFPT permittivity and Born charges with their ground state, 2 runs (5 atoms): 4.2 min (243 k-points) and 17 min (192 k-points, 1,920-point k-mesh for the field's response in a reduced basis, 3,840-point k-mesh for the sum of the electric susceptibility) on 16 vCPUs (Intel Xeon).", "Together these used 27 vCPU-hours."]}}